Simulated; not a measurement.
{"material": "amorphous SiO₂/largely crystalline HfO₂ with an oxide layer of 50% Ba and 50% In", "family": "dipole layers between amorphous silica and largely crystalline hafnia", "design": {"dopant": "In", "codopant": "Ba", "share": 50}, "added_cations_1e14_per_cm2": {"Ba": 3.63, "In": 3.63}, "method": "Learned potentials made this structure. NEP89 quenched the two films, and PET-MAD relaxed them, and then, with every mass set to 25 u, melted the middle of the stack at 5000 K, held it at 3200 K for 4.5 ps, cooled it to 1400 K in 9 ps and then to 100 K, and relaxed it. r²SCAN at 500 eV (PAW, Γ point, dipole correction) then relaxed it for up to 12 steps, towards 0.12 eV/Å. Atoms tagged 0 stayed where the potentials put them, and those tagged 2 moved as one body. The undoped stacks' and crystalline oxides' values were calculated beforehand in the DFT code, with the same PAW files. A threshold shift is the vacuum step of a blank, which is the same stack with a layer of HfO₂, less this stack's.", "check_against_measurements": "This method missed its check: for six elements, differences between mean shifts were 0.32 V off, where 0.25 was allowed and predicting no change gives 0.44. That supports a large change's direction, and not its size. The other quantities are unchecked. No measured shift was compared for Ba. No measured shift was compared for In.", "limits": "There is no silicon channel, gate metal or fixed charge, and the layer was put at the interface by hand. The potentials have no explicit long-range electrostatics. PET-MAD's energies favour large dipoles more than r²SCAN's do, so it probably exaggerates differences between layers. The slab's free faces can set its gap. The melt's height is fixed by an assumed volume for each oxide, which the added thickness mostly repeats.", "note": "This is one small glass. Its step scatters from glass to glass by 0.6 to 1.2 V, depending on the layer, so only the mean of many is a prediction. A state's shares are as the DFT code divides it among the atoms, and another division would give other shares.", "zero_of_the_shifts": "The blank only adds HfO₂ to HfO₂, which should shift nothing, yet its vacuum step lies 0.26 ± 0.05 V from that of the stack with no layer, for an unknown cause. So the zero of these shifts is unsure by about that much, and those from the blank were mostly more negative than the measured ones.", "threshold_shift_of_all_cells_V": {"mean": -0.942, "standard_error": 0.076, "cells": 127, "mean_from_the_stack_with_no_layer": -0.672}, "r2SCAN": {"vacuum_step_hafnia_less_silica_eV": -0.184, "slab_gap_eV": 3.405, "highest_filled_state_shares": {"O": 0.95, "Si": 0.0, "Hf": 0.03, "Ba": 0.01, "In": 0.01}, "lowest_empty_state_shares": {"O": 0.54, "Si": 0.01, "Hf": 0.09, "Ba": 0.05, "In": 0.3}, "threshold_shift_V": -0.814, "largest_force_left_eV_per_angstrom": 0.088, "dopants": {"Ba": {"effective_coordination_number": 5.27, "oxygen_bond_angstrom": 2.731, "share_of_its_oxygens_on_Si": 0.29, "share_of_its_oxygens_on_Hf": 0.65}, "In": {"effective_coordination_number": 5.05, "oxygen_bond_angstrom": 2.165, "share_of_its_oxygens_on_Si": 0.0, "share_of_its_oxygens_on_Hf": 0.94}}, "Si_O_Si_bridges": 46, "oxygens_on_one_Si": 4, "O_O_bonds": 0}, "structure_from_the_learned_potentials": {"cell_angstrom": [10.5, 10.5, 30.0], "elements": "O O Si Si Si Si O Si O O O Si O O O O O O O O Si Si Si Si O O O O O O O Si O O O O O O Si O Si O O O Si Si Si Si O O Si Si Si O O O Si O O O O O O Si Si Si O O O O O O Hf O O O Hf O Hf O O Hf Hf O Hf O O O O Hf O Hf Hf O O O O O O O O O O O O O O O O Hf O O Hf Hf O Hf O O O O Hf Hf Hf O Hf Hf Hf Hf O O O O O O Hf O O O O Hf Hf O O Hf O O O O O O Ba O In Ba O Ba In O Ba O In In", "tags": "010000111110011101010010010000100010011011011011111011111011000100110000112111222221222122211122112221212111111212222112121212211211222112112121111111111111111111", "positions_angstrom": [[1.488, 1.186, 7.238], [3.689, 1.076, 10.63], [5.208, 3.607, 6.582], [2.001, 6.512, 8.803], [0.108, 1.765, 7.932], [2.524, 10.424, 7.012], [0.27, 4.379, 11.957], [8.192, 1.343, 12.162], [3.99, 2.622, 12.769], [2.81, 0.298, 13.216], [7.011, 2.451, 12.466], [10.142, 4.735, 8.232], [2.964, 9.984, 8.531], [9.921, 9.226, 10.564], [4.9, 9.323, 10.109], [8.201, 0.247, 13.363], [0.076, 7.246, 5.438], [8.807, 8.311, 12.755], [6.92, 10.474, 6.45], [3.577, 8.519, 12.196], [5.449, 0.636, 6.784], [6.545, 5.991, 6.724], [4.653, 5.716, 11.739], [3.738, 6.014, 6.447], [5.057, 3.62, 8.198], [6.656, 3.854, 10.222], [7.717, 6.801, 5.968], [5.443, 2.107, 6.105], [2.614, 6.814, 5.614], [1.752, 9.341, 6.08], [2.247, 7.199, 10.232], [5.653, 4.68, 9.262], [9.348, 0.839, 7.423], [1.266, 7.563, 7.807], [6.182, 9.361, 12.438], [9.539, 5.99, 7.412], [3.376, 6.123, 8.032], [5.554, 7.053, 11.526], [9.556, 5.016, 11.117], [9.103, 8.836, 6.553], [5.084, 8.61, 11.507], [10.28, 1.056, 9.455], [10.342, 3.314, 7.452], [9.552, 2.129, 12.028], [6.909, 3.928, 11.8], [9.23, 7.217, 6.368], [3.03, 1.47, 12.142], [7.558, 9.228, 13.363], [4.455, 5.144, 10.246], [9.305, 4.435, 9.608], [0.424, 2.84, 12.577], [4.172, 0.146, 9.41], [2.437, 7.413, 11.817], [8.218, 4.826, 12.038], [9.771, 6.613, 10.928], [0.978, 7.941, 12.385], [9.963, 8.028, 11.642], [7.96, 9.428, 8.648], [1.629, 2.181, 11.726], [7.973, 0.555, 10.753], [6.523, 4.466, 6.156], [3.907, 4.44, 6.019], [3.986, 0.092, 6.265], [9.06, 10.363, 9.755], [1.427, 7.761, 6.19], [8.323, 10.082, 7.221], [5.634, 4.663, 12.555], [3.186, 6.044, 12.379], [5.176, 6.732, 6.257], [1.083, 5.178, 8.843], [6.45, 5.825, 8.374], [5.37, 0.556, 8.404], [9.345, 4.763, 19.032], [2.543, 8.364, 20.237], [7.571, 4.347, 22.739], [2.735, 6.92, 16.295], [5.924, 9.57, 19.229], [9.079, 5.641, 20.868], [7.572, 8.128, 24.118], [0.576, 6.881, 22.537], [4.072, 4.352, 22.749], [5.822, 5.463, 23.022], [4.07, 8.13, 24.124], [7.494, 5.815, 18.734], [5.822, 0.219, 23.031], [0.572, 4.352, 22.748], [9.321, 1.582, 24.511], [3.26, 3.415, 15.66], [2.321, 1.586, 24.518], [4.071, 2.882, 24.142], [5.822, 1.584, 24.509], [0.837, 6.655, 17.07], [7.43, 1.693, 20.424], [0.609, 5.912, 19.175], [2.322, 9.279, 24.555], [2.322, 4.031, 24.562], [5.884, 8.224, 20.714], [2.339, 0.441, 20.853], [9.318, 4.027, 24.56], [0.574, 9.606, 22.739], [4.064, 1.633, 22.555], [4.434, 0.496, 18.753], [2.32, 6.836, 24.502], [5.806, 0.407, 20.905], [7.57, 1.629, 22.553], [5.318, 3.748, 17.469], [10.301, 7.572, 15.686], [0.632, 8.364, 18.24], [9.324, 8.35, 20.588], [6.025, 4.422, 19.177], [5.145, 5.171, 15.174], [4.06, 6.882, 22.538], [4.798, 3.282, 14.431], [0.574, 8.129, 24.123], [5.824, 9.275, 24.55], [2.322, 0.225, 23.036], [7.572, 9.602, 22.732], [9.32, 0.864, 20.87], [0.531, 0.478, 18.764], [4.07, 9.606, 22.739], [0.721, 1.646, 20.436], [0.571, 2.882, 24.143], [3.905, 1.733, 20.408], [9.323, 6.832, 24.49], [2.137, 4.428, 19.457], [9.322, 5.462, 23.022], [2.321, 5.469, 23.027], [4.13, 7.086, 20.296], [2.303, 3.013, 20.941], [5.825, 4.028, 24.561], [7.892, 3.32, 19.325], [2.53, 5.768, 20.927], [5.82, 6.835, 24.489], [0.573, 1.634, 22.556], [7.572, 2.88, 24.139], [3.045, 2.65, 18.693], [5.61, 2.888, 20.391], [9.32, 9.272, 24.548], [4.463, 8.345, 18.545], [7.633, 7.123, 20.396], [9.323, 0.219, 23.032], [9.721, 5.186, 17.11], [7.57, 6.875, 22.535], [3.787, 5.213, 16.682], [4.071, 5.525, 18.837], [0.262, 3.302, 19.32], [5.849, 5.704, 20.833], [7.526, 0.463, 18.873], [7.574, 8.429, 18.645], [7.081, 8.743, 14.78], [0.823, 2.66, 16.557], [2.67, 0.15, 16.608], [9.35, 9.7, 18.978], [7.832, 6.683, 16.096], [0.484, 2.637, 14.141], [0.744, 9.709, 14.696], [0.714, 7.498, 20.509], [5.3, 1.599, 15.354], [4.483, 9.638, 14.892], [1.915, 4.755, 17.392], [4.148, 1.836, 17.097], [2.454, 9.623, 18.473]]}, "structure_after_r2SCAN": {"cell_angstrom": [10.5, 10.5, 30.0], "elements": "O O Si Si Si Si O Si O O O Si O O O O O O O O Si Si Si Si O O O O O O O Si O O O O O O Si O Si O O O Si Si Si Si O O Si Si Si O O O Si O O O O O O Si Si Si O O O O O O Hf O O O Hf O Hf O O Hf Hf O Hf O O O O Hf O Hf Hf O O O O O O O O O O O O O O O O Hf O O Hf Hf O Hf O O O O Hf Hf Hf O Hf Hf Hf Hf O O O O O O Hf O O O O Hf Hf O O Hf O O O O O O Ba O In Ba O Ba In O Ba O In In", "tags": "010000111110011101010010010000100010011011011011111011111011000100110000112111222221222122211122112221212111111212222112121212211211222112112121111111111111111111", "positions_angstrom": [[1.488, 1.186, 7.238], [3.743, 1.184, 10.561], [5.208, 3.607, 6.582], [2.001, 6.512, 8.803], [0.108, 1.765, 7.932], [2.524, 10.424, 7.012], [0.325, 4.407, 11.932], [8.192, 1.402, 12.072], [3.884, 2.968, 12.593], [3.103, 0.508, 13.191], [7.001, 2.477, 12.397], [10.142, 4.735, 8.232], [2.964, 9.984, 8.531], [9.873, 9.257, 10.602], [4.876, 9.359, 10.143], [8.282, 0.302, 13.255], [0.076, 7.246, 5.438], [8.681, 8.288, 12.725], [6.92, 10.474, 6.45], [3.5, 8.597, 12.194], [5.449, 0.636, 6.784], [6.545, 5.991, 6.724], [4.666, 5.815, 11.717], [3.738, 6.014, 6.447], [5.057, 3.62, 8.198], [6.686, 3.863, 10.182], [7.717, 6.801, 5.968], [5.443, 2.107, 6.105], [2.614, 6.814, 5.614], [1.752, 9.341, 6.08], [2.233, 7.212, 10.224], [5.653, 4.68, 9.262], [9.348, 0.839, 7.423], [1.266, 7.563, 7.807], [6.134, 9.48, 12.478], [9.539, 5.99, 7.412], [3.376, 6.123, 8.032], [5.535, 7.166, 11.552], [9.589, 5.038, 11.108], [9.103, 8.836, 6.553], [5.026, 8.708, 11.579], [10.294, 1.052, 9.445], [10.342, 3.314, 7.452], [9.538, 2.219, 11.934], [6.94, 3.953, 11.753], [9.23, 7.217, 6.368], [3.119, 1.639, 12.06], [7.544, 9.34, 13.345], [4.488, 5.211, 10.235], [9.316, 4.443, 9.61], [0.436, 2.849, 12.503], [4.172, 0.146, 9.41], [2.4, 7.458, 11.817], [8.26, 4.82, 12.033], [9.752, 6.637, 10.93], [0.935, 7.969, 12.366], [9.914, 8.048, 11.675], [7.96, 9.428, 8.648], [1.598, 2.102, 11.67], [7.95, 0.629, 10.665], [6.523, 4.466, 6.156], [3.907, 4.44, 6.019], [3.986, 0.092, 6.265], [9.054, 10.375, 9.74], [1.427, 7.761, 6.19], [8.323, 10.082, 7.221], [5.711, 4.772, 12.477], [3.185, 6.092, 12.35], [5.176, 6.732, 6.257], [1.083, 5.178, 8.843], [6.45, 5.825, 8.374], [5.37, 0.556, 8.404], [9.493, 5.584, 18.88], [2.643, 9.176, 19.987], [7.733, 5.233, 22.568], [2.919, 7.668, 16.061], [6.068, 10.407, 19.088], [9.267, 6.524, 20.691], [7.733, 9.014, 23.947], [0.738, 7.767, 22.366], [4.233, 5.239, 22.578], [5.984, 6.35, 22.851], [4.231, 9.017, 23.953], [7.675, 6.647, 18.521], [5.983, 1.106, 22.86], [0.733, 5.238, 22.577], [9.483, 2.468, 24.34], [3.24, 4.005, 15.536], [2.482, 2.473, 24.347], [4.233, 3.769, 23.971], [5.983, 2.47, 24.337], [0.987, 7.396, 16.826], [7.59, 2.536, 20.245], [0.762, 6.769, 18.94], [2.483, 10.165, 24.384], [2.483, 4.918, 24.39], [6.009, 9.075, 20.564], [2.492, 1.291, 20.674], [9.479, 4.913, 24.389], [0.736, 10.492, 22.567], [4.225, 2.52, 22.384], [4.564, 1.307, 18.622], [2.482, 7.723, 24.331], [5.971, 1.275, 20.736], [7.732, 2.515, 22.382], [5.481, 4.603, 17.238], [10.418, 8.046, 15.357], [0.721, 9.218, 17.83], [9.493, 9.209, 20.39], [6.175, 5.276, 18.975], [5.073, 5.702, 14.811], [4.221, 7.768, 22.367], [4.693, 3.749, 14.242], [0.735, 9.015, 23.952], [5.985, 10.161, 24.379], [2.483, 1.111, 22.865], [7.733, 10.488, 22.561], [9.478, 1.735, 20.705], [0.656, 1.322, 18.598], [4.231, 10.492, 22.567], [0.875, 2.493, 20.287], [0.733, 3.768, 23.972], [4.072, 2.588, 20.251], [9.484, 7.718, 24.319], [2.298, 5.266, 19.279], [9.483, 6.349, 22.851], [2.483, 6.355, 22.856], [4.281, 7.922, 20.092], [2.48, 3.877, 20.77], [5.986, 4.915, 24.39], [8.046, 4.161, 19.155], [2.663, 6.639, 20.74], [5.981, 7.721, 24.318], [0.735, 2.52, 22.385], [7.733, 3.766, 23.968], [3.195, 3.47, 18.519], [5.763, 3.741, 20.171], [9.482, 10.158, 24.377], [4.642, 9.157, 18.355], [7.776, 7.975, 20.212], [9.484, 1.105, 22.86], [9.917, 5.797, 16.941], [7.731, 7.762, 22.363], [3.898, 5.872, 16.456], [4.205, 6.327, 18.645], [0.422, 4.147, 19.194], [6.008, 6.563, 20.621], [7.675, 1.313, 18.684], [7.704, 9.279, 18.543], [7.1, 8.982, 14.806], [0.862, 3.327, 16.502], [2.78, 0.899, 16.476], [9.485, 10.51, 18.748], [8.033, 6.813, 15.655], [0.5, 2.596, 14.067], [0.939, 10.327, 14.555], [0.834, 8.286, 20.345], [5.393, 2.221, 15.237], [4.591, 9.943, 15.128], [2.048, 5.517, 17.192], [4.246, 2.542, 16.954], [2.504, 10.46, 18.328]]}, "run_times": ["melt and quench of 2 cells with the learned potential PET-MAD, 64 runs (162 atoms): 2,210 to 11,181 s each on 4 vCPUs (AMD EPYC, Intel Xeon).", "r²SCAN relaxation, 127 runs (162 atoms): 112 to 1,257 s each on 16 vCPUs (AMD EPYC, Intel Xeon).", "HSE06 single point, 4 runs (162 atoms): 539 to 985 s each on 16 vCPUs (AMD EPYC, Intel Xeon)."]}